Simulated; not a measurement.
{"formula": "RhIn5", "space_group": "Pmma", "property": "optical response and colour of a metal", "method": {"name": "r²SCAN", "program": "dft", "known_error": "In our tests on 21 metals, its reflectance near 633 nm missed the measured one by 4 percentage points in the median, but by 19 to 28 in copper, TiN and AuAl₂, and in an earlier test by 38 in VN."}, "notes": ["The spectrum is that of independent particles, without local fields or spin–orbit coupling. The free electrons' damping isn't calculated, but taken as 0.1 eV. The transitions between bands are smeared by 0.1 eV, and their lifetimes, which would smooth peaks and dips, are left out.", "A reflectance is a flat surface's at normal incidence, and the colour is that of its mirror reflection in daylight. They and ε are means over polarisations. The film is free-standing and has that mean ε, and the sunlight is AM1.5G. The sphere is far smaller than the wavelength, and a value for a range is a mean over photon energy.", "The lowest plasmon is taken as the first energy at which ε₁ rises through zero with an ε₂ under 2, or under 5 if that zero is sharp. The strongest peak of energy loss can lie far higher. Over 8 eV ε₁ often grazes zero, so the plasmon can be many eV wide, and another zero could have counted. Its energy hasn't been tested against measurement."], "structure": {"cell": {"a": 8.877, "b": 4.16, "c": 7.367}, "sites": [["Rh", "2e", 0.25, 0, 0.1989], ["In", "2a", 0, 0, 0], ["In", "2e", 0.25, 0, 0.5699], ["In", "2f", 0.25, 0.5, 0.9117], ["In", "4j", 0.0594, 0.5, 0.3128]], "relaxed_in": "r²SCAN", "starting_structure": "a calculated one from the Alexandria database"}, "values": {"unscreened_plasma_energy_of_free_electrons_eV": 5.04, "least_unscreened_plasma_energy_over_polarisations_eV": 3.88, "polarisation_of_plasmon_and_onset": "along b", "lowest_plasmon_eV": 12.18, "interband_onset_eV": null, "reflectance_percent": {"450 nm": 67, "550 nm": 69, "633 nm": 71, "650 nm": 71}, "permittivity_at_633_nm": {"ε1": -17, "ε2": 31}, "interband_ε2": {"0.5 eV": 61, "0.75 eV": 56, "1 eV": 49, "1.25 eV": 51, "1.5 eV": 50, "2 eV": 29, "3 eV": 15, "5 eV": 4.6}, "plasmonic_quality_−ε1/ε2_at_633_nm": 0.54, "colour_CIELAB": {"L*": 87, "a*": 1, "b*": 2, "C*": 2}, "sunlight_absorbed_by_an_opaque_piece_percent": 30, "daylight_through_a_10_nm_film_percent": 15, "width_of_hyperbolic_range_eV": 0.0, "absorption_of_a_small_sphere_in_water_um2_per_um3": {"400 to 700 nm": 11, "700 to 1350 nm": 2.9}, "mean_interband_ε2_from_800_to_2500_nm": 52}, "ground_state": {"method": "r²SCAN", "program": "dft", "energy_above_hull_meV_per_atom": 15, "magnetic_order": "none"}, "notes_on_the_results": {"notes": ["The free electrons' plasma energy is 5.04 eV (3.9 along a, 5.7 along b and 5.3 along c). The plasmon is given for light polarised along b, where the crystal conducts best. With the transitions between bands, the lowest plasmon lies at 12.18 eV, where that polarisation's ε₁ rises through zero and ε₂, with the free electrons' part, is 0.33.", "For light polarised along b, the ε₂ of the transitions between bands is already over 1 at 0.3 eV, the lowest energy that is looked at, so no onset is given. A clear window, in which it stays under 1 just above the plasmon, is looked for only where the plasmon lies under 5 eV.", "At 633 nm, depending on the polarisation, it reflects 72% along a, 68% along b and 73% along c, a contrast of 5 points.", "The absorption of a small sphere of it in water has no strong, clear peak between 0.5 and 5 eV, but rises to 96 μm² per μm³ by 5 eV. The sphere's plasmon needs ε₁ near −3.5 and a small ε₂.", "From 0.55 eV to 1.47 eV, ε₁ is negative for one polarisation and positive for another. But to count as hyperbolic it has to be larger in size than ε₂ in both, and no such range is 0.05 eV wide. Within that stretch it comes nearest at 0.94 eV, where ε is 19 + 48i along a, −18 + 44i along b and −16 + 69i along c.", "The remaining notes are on the crystal's structure and ground state.", "Another structure of this formula, one built by analogy with a form of RhGa₅, in space group I4/mcm, lies 8 meV per atom below the crystal."]}, "run_times": {"this_property": ["r²SCAN single point with independent-particle optics (12 atoms, 240 k-points, 120-point k-mesh for the optics, 171 bands, k·p interpolation between the k-points): 2.9 min on 4 vCPUs (AMD EPYC)."]}}